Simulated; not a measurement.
{"material": "amorphous SiO₂/largely crystalline HfO₂ with an oxide layer of 75% B and 25% Zr", "family": "dipole layers between amorphous silica and largely crystalline hafnia", "design": {"dopant": "B", "codopant": "Zr", "share": 25}, "added_cations_1e14_per_cm2": {"B": 5.44, "Zr": 1.81}, "method": "Learned potentials made this structure. NEP89 quenched the two films, and PET-MAD relaxed them, and then, with every mass set to 25 u, melted the middle of the stack at 5000 K, held it at 3200 K for 4.5 ps, cooled it to 1400 K in 9 ps and then to 100 K, and relaxed it. r²SCAN at 500 eV (PAW, Γ point, dipole correction) then relaxed it for up to 12 steps, towards 0.12 eV/Å. Atoms tagged 0 stayed where the potentials put them, and those tagged 2 moved as one body. The undoped stacks' and crystalline oxides' values were calculated beforehand in the DFT code, with the same PAW files. A threshold shift is the vacuum step of a blank, which is the same stack with a layer of HfO₂, less this stack's.", "check_against_measurements": "This method missed its check: for six elements, differences between mean shifts were 0.32 V off, where 0.25 was allowed and predicting no change gives 0.44. That supports a large change's direction, and not its size. The other quantities are unchecked. No measured shift was compared for B. No measured shift was compared for Zr.", "limits": "There is no silicon channel, gate metal or fixed charge, and the layer was put at the interface by hand. The potentials have no explicit long-range electrostatics. PET-MAD's energies favour large dipoles more than r²SCAN's do, so it probably exaggerates differences between layers. The slab's free faces can set its gap. The melt's height is fixed by an assumed volume for each oxide, which the added thickness mostly repeats.", "note": "This is one small glass. Its step scatters from glass to glass by 0.6 to 1.2 V, depending on the layer, so only the mean of many is a prediction. A state's shares are as the DFT code divides it among the atoms, and another division would give other shares.", "zero_of_the_shifts": "The blank only adds HfO₂ to HfO₂, which should shift nothing, yet its vacuum step lies 0.26 ± 0.05 V from that of the stack with no layer, for an unknown cause. So the zero of these shifts is unsure by about that much, and those from the blank were mostly more negative than the measured ones. This layer's mean shift is negative from the blank and positive from the stack with no layer, so the calculation doesn't show which way it moves a threshold.", "threshold_shift_of_all_cells_V": {"mean": -0.006, "standard_error": 0.083, "cells": 126, "mean_from_the_stack_with_no_layer": 0.252}, "r2SCAN": {"vacuum_step_hafnia_less_silica_eV": -1.288, "slab_gap_eV": 4.229, "highest_filled_state_shares": {"O": 0.95, "Si": 0.01, "Hf": 0.02, "Zr": 0.0, "B": 0.02}, "lowest_empty_state_shares": {"O": 0.33, "Si": 0.01, "Hf": 0.12, "Zr": 0.53, "B": 0.01}, "threshold_shift_V": -0.715, "largest_force_left_eV_per_angstrom": 0.068, "dopants": {"B": {"effective_coordination_number": 2.8, "oxygen_bond_angstrom": 1.357, "share_of_its_oxygens_on_Si": 0.33, "share_of_its_oxygens_on_Hf": 0.47}, "Zr": {"effective_coordination_number": 5.36, "oxygen_bond_angstrom": 2.097, "share_of_its_oxygens_on_Si": 0.45, "share_of_its_oxygens_on_Hf": 0.45}}, "Si_O_Si_bridges": 43, "oxygens_on_one_Si": 10, "O_O_bonds": 0}, "structure_from_the_learned_potentials": {"cell_angstrom": [10.5, 10.5, 29.0], "elements": "O O Si O Si Si Si O O O O Si O O O O O O O Si O Si O Si O Si Si O O Si O Si O O O O O Si O O Si O Si Si O O Si O O O O Si Si O O O Si O Si O O O O O O O O Si O Si Si O Hf O O Hf O Hf O O Hf O Hf O O O O O Hf Hf O O Hf O O O O Hf O O Hf O O O O O O O Hf Hf O O O O Hf O Hf O Hf Hf O O Hf Hf Hf O O Hf O O Hf O Hf O O O O Hf O Hf O O O O O Zr O O O B B O O O B O O O B B O O Zr O B", "tags": "011100011011011010010101011011011011110001000101111110110001100010011101221111111222212112211211212112111122122121222221122211212222211122112121111111111111111111111", "positions_angstrom": [[1.367, 3.552, 9.066], [1.092, 4.102, 11.704], [7.003, 4.716, 9.586], [5.742, 4.586, 13.238], [2.68, 0.043, 7.27], [1.785, 3.06, 7.569], [7.221, 2.867, 5.954], [5.847, 9.846, 13.976], [8.911, 8.69, 10.663], [1.906, 1.447, 7.502], [6.426, 9.482, 11.414], [6.521, 8.842, 12.9], [5.672, 4.278, 8.658], [3.528, 8.846, 17.965], [5.93, 7.333, 12.772], [3.459, 10.0, 8.616], [4.779, 0.202, 16.167], [0.466, 3.497, 6.644], [2.461, 7.602, 8.596], [2.982, 6.947, 14.668], [6.526, 1.433, 5.553], [2.651, 8.722, 12.048], [8.234, 2.994, 7.306], [7.726, 9.826, 10.526], [9.153, 5.465, 6.576], [6.571, 5.817, 12.573], [8.642, 2.363, 10.899], [6.089, 9.77, 6.787], [8.136, 0.842, 10.83], [5.32, 0.69, 14.723], [8.081, 5.749, 8.895], [10.484, 9.057, 10.908], [10.219, 2.246, 10.503], [5.876, 3.805, 6.167], [1.633, 0.774, 16.481], [1.188, 8.172, 11.562], [6.608, 5.488, 10.972], [1.178, 2.941, 10.556], [10.291, 7.312, 7.89], [7.688, 7.738, 7.365], [4.943, 3.433, 7.478], [8.11, 8.816, 13.243], [8.811, 6.591, 7.697], [9.366, 3.856, 6.424], [3.839, 0.305, 6.123], [3.669, 8.505, 10.785], [5.399, 0.698, 6.519], [2.41, 1.931, 11.086], [0.182, 2.324, 13.502], [10.275, 10.109, 12.168], [3.075, 7.864, 13.34], [1.119, 3.612, 13.257], [9.076, 2.274, 13.759], [5.242, 8.067, 8.577], [7.778, 3.348, 9.976], [3.304, 2.596, 15.951], [3.756, 8.474, 9.148], [8.5, 3.417, 5.035], [6.584, 8.789, 7.954], [4.404, 1.42, 13.455], [0.776, 4.785, 14.252], [1.533, 9.385, 6.974], [3.312, 3.668, 7.267], [7.314, 9.8, 9.003], [8.723, 2.987, 15.126], [0.505, 9.265, 9.367], [5.182, 1.82, 7.71], [9.354, 9.846, 13.495], [8.433, 2.916, 12.415], [2.982, 1.414, 12.567], [1.046, 8.33, 8.153], [2.642, 10.322, 12.503], [8.408, 9.564, 22.431], [4.91, 0.499, 23.958], [8.338, 6.722, 20.106], [1.288, 0.078, 18.536], [1.65, 9.369, 20.248], [4.937, 5.143, 18.696], [6.73, 6.578, 15.254], [4.864, 9.279, 20.272], [9.981, 2.54, 19.748], [10.156, 5.432, 22.149], [1.404, 4.313, 22.435], [3.158, 0.176, 22.146], [3.156, 5.423, 22.14], [8.439, 9.184, 20.189], [10.158, 0.181, 22.138], [5.556, 4.647, 16.197], [1.519, 5.273, 18.513], [6.658, 6.899, 23.531], [1.406, 0.498, 23.959], [3.508, 5.435, 14.452], [5.06, 0.048, 18.168], [1.404, 2.94, 23.909], [3.318, 6.529, 17.91], [9.097, 3.365, 18.062], [4.903, 2.941, 23.913], [8.302, 5.239, 18.634], [3.156, 2.897, 21.953], [8.606, 9.174, 16.589], [6.774, 2.487, 19.931], [8.405, 5.752, 23.965], [6.992, 1.215, 17.853], [1.112, 4.057, 20.074], [1.569, 6.794, 19.912], [1.331, 1.564, 19.953], [10.157, 8.155, 21.952], [6.657, 8.153, 21.948], [6.6, 7.849, 19.847], [10.158, 6.902, 23.537], [4.907, 5.75, 23.954], [4.809, 6.666, 20.084], [10.158, 2.905, 21.951], [8.387, 4.023, 20.347], [3.158, 6.896, 23.528], [3.157, 8.149, 21.944], [10.159, 1.648, 23.533], [6.659, 0.18, 22.141], [6.658, 1.646, 23.536], [3.222, 2.468, 19.828], [6.568, 9.197, 18.36], [8.408, 0.498, 23.959], [1.407, 9.563, 22.43], [3.158, 1.646, 23.537], [10.152, 7.692, 19.866], [4.911, 3.97, 20.359], [8.407, 8.193, 23.904], [3.24, 7.983, 19.897], [4.906, 8.191, 23.902], [8.409, 2.94, 23.907], [4.907, 4.308, 22.434], [6.658, 5.428, 22.143], [8.408, 4.315, 22.436], [5.092, 1.45, 19.779], [6.558, 6.381, 18.349], [10.124, 6.101, 18.473], [1.41, 8.192, 23.903], [4.909, 9.562, 22.43], [8.374, 1.35, 20.141], [8.502, 10.16, 18.356], [1.409, 5.751, 23.96], [6.516, 3.795, 18.413], [6.652, 2.901, 21.956], [10.385, 9.013, 18.418], [10.131, 9.23, 14.761], [4.531, 3.744, 14.547], [2.587, 2.85, 13.416], [3.795, 7.743, 15.854], [3.195, 0.9, 18.487], [7.996, 6.611, 14.602], [9.247, 8.529, 15.603], [10.044, 1.024, 18.265], [3.209, 3.961, 18.468], [7.845, 4.997, 16.564], [2.513, 1.658, 16.262], [1.107, 4.826, 16.61], [8.638, 0.733, 13.88], [8.022, 5.985, 13.369], [1.087, 5.445, 15.428], [6.668, 5.486, 16.044], [9.044, 7.204, 15.216], [6.102, 2.101, 15.103], [7.488, 2.896, 16.639], [1.483, 6.77, 15.282], [3.546, 7.708, 17.17]]}, "structure_after_r2SCAN": {"cell_angstrom": [10.5, 10.5, 29.0], "elements": "O O Si O Si Si Si O O O O Si O O O O O O O Si O Si O Si O Si Si O O Si O Si O O O O O Si O O Si O Si Si O O Si O O O O Si Si O O O Si O Si O O O O O O O O Si O Si Si O Hf O O Hf O Hf O O Hf O Hf O O O O O Hf Hf O O Hf O O O O Hf O O Hf O O O O O O O Hf Hf O O O O Hf O Hf O Hf Hf O O Hf Hf Hf O O Hf O O Hf O Hf O O O O Hf O Hf O O O O O Zr O O O B B O O O B O O O B B O O Zr O B", "tags": "011100011011011010010101011011011011110001000101111110110001100010011101221111111222212112211211212112111122122121222221122211212222211122112121111111111111111111111", "positions_angstrom": [[1.367, 3.552, 9.066], [0.98, 3.961, 11.626], [7.026, 4.67, 9.572], [5.68, 4.414, 13.227], [2.68, 0.043, 7.27], [1.785, 3.06, 7.569], [7.221, 2.867, 5.954], [5.785, 9.703, 13.879], [8.89, 8.592, 10.606], [1.906, 1.447, 7.502], [6.398, 9.309, 11.355], [6.469, 8.672, 12.842], [5.672, 4.278, 8.658], [3.332, 8.533, 17.804], [5.869, 7.169, 12.753], [3.459, 10.0, 8.616], [4.605, -0.002, 16.01], [0.466, 3.497, 6.644], [2.461, 7.602, 8.596], [2.867, 6.743, 14.52], [6.526, 1.433, 5.553], [2.589, 8.618, 11.995], [8.234, 2.994, 7.306], [7.706, 9.736, 10.525], [9.153, 5.465, 6.576], [6.516, 5.654, 12.583], [8.622, 2.263, 10.845], [6.089, 9.77, 6.787], [8.078, 0.752, 10.878], [5.221, 0.53, 14.617], [8.081, 5.749, 8.895], [10.455, 8.957, 10.878], [10.176, 2.096, 10.371], [5.876, 3.805, 6.167], [1.448, 0.54, 16.31], [1.15, 8.031, 11.485], [6.618, 5.37, 10.983], [1.12, 2.819, 10.483], [10.291, 7.312, 7.89], [7.688, 7.738, 7.365], [4.943, 3.433, 7.478], [8.055, 8.638, 13.188], [8.811, 6.591, 7.697], [9.366, 3.856, 6.424], [3.839, 0.305, 6.123], [3.66, 8.468, 10.774], [5.399, 0.698, 6.519], [2.348, 1.802, 10.988], [0.201, 2.103, 13.415], [10.242, 9.958, 12.163], [3.013, 7.746, 13.269], [1.046, 3.461, 13.164], [9.094, 2.084, 13.681], [5.242, 8.067, 8.577], [7.784, 3.279, 9.93], [3.128, 2.358, 15.793], [3.756, 8.474, 9.148], [8.5, 3.417, 5.035], [6.584, 8.789, 7.954], [4.334, 1.279, 13.349], [0.595, 4.634, 14.106], [1.533, 9.385, 6.974], [3.312, 3.668, 7.267], [7.314, 9.8, 9.003], [8.771, 2.759, 15.066], [0.505, 9.265, 9.367], [5.182, 1.82, 7.71], [9.297, 9.661, 13.463], [8.475, 2.813, 12.369], [2.91, 1.294, 12.47], [1.046, 8.33, 8.153], [2.535, 10.212, 12.45], [8.201, 9.154, 22.26], [4.703, 0.089, 23.787], [8.137, 6.363, 19.951], [1.099, -0.265, 18.352], [1.424, 8.981, 20.058], [4.741, 4.773, 18.477], [6.588, 6.391, 15.262], [4.653, 8.885, 20.118], [9.812, 2.174, 19.607], [9.948, 5.021, 21.978], [1.197, 3.902, 22.264], [2.951, -0.234, 21.975], [2.949, 5.013, 21.969], [8.242, 8.812, 20.051], [9.951, -0.229, 21.967], [5.167, 4.62, 16.17], [1.316, 4.932, 18.372], [6.451, 6.489, 23.36], [1.199, 0.088, 23.788], [3.319, 5.231, 14.184], [4.87, -0.279, 17.999], [1.196, 2.53, 23.738], [3.097, 6.22, 17.764], [9.004, 3.068, 17.909], [4.696, 2.531, 23.742], [8.113, 4.905, 18.49], [2.949, 2.487, 21.782], [8.372, 9.089, 16.4], [6.561, 2.128, 19.752], [8.198, 5.341, 23.794], [6.811, 0.888, 17.718], [0.906, 3.676, 19.92], [1.362, 6.416, 19.77], [1.148, 1.177, 19.799], [9.95, 7.744, 21.781], [6.45, 7.742, 21.777], [6.386, 7.485, 19.682], [9.951, 6.491, 23.366], [4.7, 5.34, 23.783], [4.603, 6.283, 19.889], [9.951, 2.495, 21.78], [8.172, 3.649, 20.169], [2.951, 6.486, 23.356], [2.95, 7.739, 21.773], [9.952, 1.238, 23.362], [6.452, -0.23, 21.97], [6.451, 1.236, 23.365], [3.034, 2.106, 19.661], [6.374, 8.869, 18.225], [8.201, 0.088, 23.788], [1.2, 9.153, 22.259], [2.95, 1.236, 23.366], [9.955, 7.349, 19.692], [4.734, 3.575, 20.161], [8.2, 7.783, 23.733], [3.037, 7.61, 19.728], [4.699, 7.781, 23.731], [8.202, 2.53, 23.735], [4.7, 3.898, 22.263], [6.451, 5.017, 21.972], [8.2, 3.905, 22.265], [4.893, 1.065, 19.627], [6.376, 6.039, 18.18], [9.922, 5.765, 18.313], [1.202, 7.781, 23.732], [4.702, 9.152, 22.259], [8.18, 0.983, 19.956], [8.294, 9.863, 18.264], [1.202, 5.34, 23.789], [6.34, 3.424, 18.207], [6.445, 2.491, 21.784], [10.151, 8.675, 18.233], [10.047, 9.001, 14.719], [4.382, 3.593, 14.468], [2.546, 2.75, 13.288], [3.73, 7.411, 15.737], [3.002, 0.576, 18.302], [7.869, 6.401, 14.66], [9.099, 8.36, 15.544], [9.868, 0.696, 18.099], [2.998, 3.619, 18.315], [7.557, 4.62, 16.391], [2.33, 1.421, 16.093], [0.962, 4.625, 16.439], [8.587, 0.562, 13.803], [7.936, 5.804, 13.418], [0.938, 5.279, 15.278], [6.401, 5.273, 16.002], [8.914, 7.003, 15.282], [6.013, 1.923, 15.04], [7.505, 2.524, 16.533], [1.371, 6.594, 15.141], [3.379, 7.383, 17.029]]}, "run_times": ["melt and quench of 2 cells with the learned potential PET-MAD, 64 runs (165 atoms): 2,003 to 8,393 s each on 4 vCPUs (AMD EPYC, Intel Xeon).", "r²SCAN relaxation, 128 runs (165 atoms): 113 to 844 s each on 16 vCPUs (AMD EPYC, Intel Xeon).", "HSE06 single point, 4 runs (165 atoms): 447 to 680 s each on 16 vCPUs (AMD EPYC, Intel Xeon)."]}